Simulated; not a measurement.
{"formula": "Hg2TeO3", "space_group": "Pma2", "property": "large polarons", "method": {"name": "r²SCAN+rVV10, by Fröhlich's model and Feynman's solution of it, from the band masses, the Born charges and the vibrations at Γ, with the response to a field in r²SCAN", "program": "dft", "known_error": "In our tests on six simple semiconductors and halides, the electrons' coupling lay within 20% of the value that follows from measurements in five (listed by Devreese, arXiv:cond-mat/0004497) and was half of it in CuCl (whose measured phonon we took from memory), and holes, edges of d or f bands and compounds of Pb, Bi or Po weren't tested."}, "notes": ["Spin–orbit coupling is left out. Where an edge is made of the levels of Hg or Te, other than s levels, it can change that carrier's mass severalfold, and the other values change with the mass.", "Masses are in electron masses, at the polar phonons' energy from each band edge, and α is the Fröhlich coupling. The model leaves out short-range forces, which can trap a carrier whatever its α.", "Here k is in the reciprocal vectors of the cell that is given.", "The remaining notes are on the crystal's structure and ground state.", "The gap in r²SCAN+rVV10 is typically 20 to 30% too narrow, by our tests."], "caution": "Some of these results are doubtful; see the notes after them.", "values": {"electron_frohlich_coupling": null, "electron_polaron_binding_meV": null, "electron_polaron_mass_m_e": null, "hole_frohlich_coupling": null, "hole_polaron_binding_meV": null, "hole_polaron_mass_m_e": null, "mean_longitudinal_polar_phonon_meV": null}, "structure": {"cell": {"a": 11.258, "b": 5.841, "c": 3.546}, "sites": [["Hg", "4d", 0.0605, 0.1849, 0], ["Te", "2c", 0.25, 0.5612, 0.4166], ["O", "2c", 0.25, 0.2491, 0.5208], ["O", "4d", 0.1244, 0.5339, 0.053]], "relaxed_in": "r²SCAN+rVV10", "starting_structure": "a calculated one from the Materials Project"}, "ground_state": {"method": "r²SCAN+rVV10", "program": "dft", "energy_above_hull_meV_per_atom": 46, "magnetic_order": "none"}, "notes_on_the_results": {"notes": ["A vibration at Γ is imaginary, at 25i cm⁻¹, so the crystal would distort. That vibration's kinetic energy is 59% Te, 29% O and 12% Hg.", "ε∞ is 4.98. What follows is for the undistorted crystal, and leaves out any vibration that stays imaginary with the long wave's own field. By the others, 1/ε∞ − 1/ε₀, as a mean over directions, is 0.165. The longitudinal polar modes that screen most lie between 3 and 80 meV. One mean stands for them only roughly. Of all this, only ε∞ counts as a value.", "Electrons, at the zone-boundary point k = (0, 0.5, 0): the conductivity mass is 0.61, and α uses ⟨√m⟩² = 0.62. Summed over the polar modes, α is 4.25, and with a mean phonon of 18 meV the length √(ħ/2mω) is 18.5 Å. The polaron is bound by 81.2 meV, and its mass is 1.7. None of these numbers for the electrons counts as a value, since the crystal would distort.", "Holes, at the zone-boundary point k = (0, 0, 0.5): the conductivity mass is 0.78, and α uses ⟨√m⟩² = 0.93. Summed over the polar modes, α is 5.18, and with a mean phonon of 17 meV the length √(ħ/2mω) is 15.4 Å. The polaron is bound by 96.7 meV, and its mass is 6.7. With the band's anisotropy, the coupling is taken to add to the polaron's mass as α = 6.33 would in a round band. By direction and band, the masses run from about 0.43 to 4.1 or more, so one mass stands for them only roughly. The polaron's mass is unsure, since at so strong a coupling it rises steeply with any error in α, and the carrier may trap itself. None of these numbers for the holes counts as a value, since the crystal would distort.", "The remaining notes are on the crystal's structure and ground state.", "The crystal lies 46 meV per atom above another structure of this formula, one built by analogy with a form of Hg₂SeO₃, in space group Ibam."]}, "run_times": {"this_property": ["r²SCAN+rVV10 finite-difference Γ-point phonons with their ground state (12 atoms, 64 k-points): 71 s on 16 vCPUs (AMD EPYC).", "r²SCAN DFPT permittivity and Born charges with their ground state (12 atoms, 64 k-points, further k-points of its own for the field's response): 26 s on 16 vCPUs (AMD EPYC).", "r²SCAN+rVV10 single point with band energies, 2 runs (12 atoms, 48 k-points, bands at 56 k-points): 6 to 11 s each on 16 vCPUs (AMD EPYC).", "r²SCAN+rVV10 single point with band energies (12 atoms, 48 k-points, bands at 11 k-points): 13 s on 4 vCPUs (AMD EPYC).", "Together these used 31 vCPU-minutes."]}}